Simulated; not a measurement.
{"material": "amorphous SiO₂/largely crystalline HfO₂ with an oxide layer of 75% Dy and 25% Nb", "family": "dipole layers between amorphous silica and largely crystalline hafnia", "design": {"dopant": "Dy", "codopant": "Nb", "share": 25}, "added_cations_1e14_per_cm2": {"Dy": 5.44, "Nb": 1.81}, "method": "Learned potentials made this structure. NEP89 quenched the two films, and PET-MAD relaxed them, and then, with every mass set to 25 u, melted the middle of the stack at 5000 K, held it at 3200 K for 4.5 ps, cooled it to 1400 K in 9 ps and then to 100 K, and relaxed it. r²SCAN in our DFT code at 500 eV (PAW, Γ point, dipole correction) then relaxed it for up to 12 steps, towards 0.12 eV/Å. Atoms tagged 0 stayed where the potentials put them, and those tagged 2 moved as one body. The undoped stacks' and crystalline oxides' values were calculated beforehand in our DFT code, with the same PAW files. A threshold shift is the vacuum step of a blank, which is the same stack with a layer of HfO₂, less this stack's. The learned potential is poor for open 4f shells, so it melted Y in place of Dy, and only the DFT relaxation tells the two apart. There Dy is trivalent, with its 4f electrons held in the core, so their levels are left out of the gap.", "check_against_measurements": "This method missed its check: for six elements, differences between mean shifts were 0.32 V off, where 0.25 was allowed and predicting no change gives 0.44. That supports a large change's direction, and not its size. The other quantities are unchecked. Measured with Dy alone, in other stacks: about −0.25 V from a 1 nm cap, of which an unknown share reached the interface (Van Elshocht et al., Journal of Vacuum Science and Technology B 27, 209, 2009). No measured shift was compared for Nb.", "limits": "There is no silicon channel, gate metal or fixed charge, and the layer was put at the interface by hand. The potentials have no explicit long-range electrostatics. PET-MAD's energies favour large dipoles more than r²SCAN's do, so it probably exaggerates differences between layers. The slab's free faces can set its gap. The melt's height is fixed by an assumed volume for each oxide, which the added thickness mostly repeats.", "note": "This is one small glass. Its step scatters from glass to glass by 0.6 to 1.2 V, depending on the layer, so only the mean of many is a prediction. A state's shares are as our DFT code divides it among the atoms, and another division would give other shares.", "caution": "Some of these results are doubtful; see the notes after them.", "zero_of_the_shifts": "The blank only adds HfO₂ to HfO₂, which should shift nothing, yet its vacuum step lies 0.26 ± 0.05 V from that of the stack with no layer, for an unknown cause. So the zero of these shifts is unsure by about that much, and those from the blank were mostly more negative than the measured ones.", "threshold_shift_of_all_cells_V": {"mean": -0.32, "standard_error": 0.066, "cells": 128, "mean_from_the_stack_with_no_layer": -0.056}, "r2SCAN": {"vacuum_step_hafnia_less_silica_eV": -0.848, "slab_gap_eV": 3.051, "highest_filled_state_shares": {"O": 0.95, "Si": 0.0, "Hf": 0.04, "Dy": 0.01, "Nb": 0.0}, "lowest_empty_state_shares": {"O": 0.35, "Si": 0.01, "Hf": 0.03, "Dy": 0.02, "Nb": 0.6}, "threshold_shift_V": 0.074, "largest_force_left_eV_per_angstrom": 0.337, "dopants": {"Dy": {"effective_coordination_number": 5.44, "oxygen_bond_angstrom": 2.25, "share_of_its_oxygens_on_Si": 0.47, "share_of_its_oxygens_on_Hf": 0.57}, "Nb": {"effective_coordination_number": 4.69, "oxygen_bond_angstrom": 1.916, "share_of_its_oxygens_on_Si": 0.2, "share_of_its_oxygens_on_Hf": 0.7}}, "Si_O_Si_bridges": 41, "oxygens_on_one_Si": 14, "O_O_bonds": 0}, "structure_from_the_learned_potentials": {"cell_angstrom": [10.5, 10.5, 29.0], "elements": "O O O O O O Si O O O O Si O Si O O O O O O Si Si O O O Si O O Si Si O O Si O O O Si Si O O O Si O Si O Si O O O O O Si Si Si O O Si Si O Si O Si O Si O O O Si O O O Si O O O Hf O O O Hf Hf Hf O O O Hf Hf O O O O O O O O O O O Hf O O Hf O Hf O Hf O O Hf Hf O O Hf O O Hf Hf Hf O O O O O Hf Hf Hf O O O O O O Hf O O O Hf Hf O O Hf Hf O O O O Dy O Nb O O O Dy Dy O O O Dy O O Dy O Nb O Dy O", "tags": "1000110101101101010001000110101111010011010010111001100011011011001000101211222212112122121222211111122121122121211221122221211112122112111222121111111111111111111111", "positions_angstrom": [[9.33, 2.218, 14.174], [0.661, 9.747, 7.982], [6.392, 0.08, 5.718], [7.056, 6.276, 7.607], [4.482, 0.45, 15.766], [6.657, 4.516, 9.599], [3.548, 4.322, 8.229], [2.286, 6.342, 11.529], [1.014, 5.761, 5.36], [2.331, 8.363, 9.639], [6.569, 8.401, 10.622], [2.032, 4.522, 5.658], [5.506, 2.711, 11.596], [6.922, 9.697, 9.728], [0.21, 8.219, 5.864], [8.421, 2.159, 9.249], [8.786, 9.761, 6.707], [3.442, 5.266, 9.522], [6.623, 9.384, 8.132], [3.448, 2.837, 8.877], [7.683, 5.137, 8.538], [6.26, 8.294, 12.249], [4.848, 4.446, 7.26], [6.923, 8.059, 5.782], [3.56, 4.6, 5.007], [10.244, 6.058, 9.319], [4.183, 4.798, 12.057], [0.083, 6.417, 7.771], [1.77, 9.825, 9.178], [8.781, 2.547, 7.732], [8.476, 10.259, 10.03], [2.02, 3.628, 11.382], [6.098, 1.232, 11.764], [5.293, 0.815, 13.144], [0.452, 0.403, 5.604], [10.064, 4.172, 12.338], [10.4, 6.648, 6.161], [6.131, 1.59, 6.285], [0.329, 4.582, 9.791], [8.043, 4.462, 13.821], [1.228, 3.154, 5.21], [0.359, 3.58, 11.078], [7.602, 1.926, 6.844], [0.953, 1.858, 6.171], [0.188, 7.21, 10.357], [5.069, 4.354, 5.653], [8.673, 5.968, 9.541], [5.941, 0.356, 10.395], [10.333, 10.448, 12.781], [2.431, 1.623, 6.78], [10.278, 2.245, 7.225], [9.554, 3.748, 13.859], [8.828, 1.287, 10.539], [3.51, 1.493, 7.972], [5.62, 2.829, 5.333], [5.017, 1.381, 7.438], [1.266, 10.267, 12.134], [6.88, 4.365, 14.992], [8.871, 6.285, 5.674], [2.973, 4.99, 11.039], [1.151, 0.011, 10.503], [7.275, 6.494, 6.016], [7.238, 9.274, 13.061], [1.622, 7.675, 10.938], [2.263, 4.556, 7.27], [8.531, 4.134, 7.6], [7.796, 1.444, 11.866], [10.399, 9.663, 6.537], [6.222, 5.468, 5.261], [3.064, 0.186, 8.782], [2.536, 0.586, 12.806], [7.186, 9.444, 6.597], [1.644, 8.667, 12.199], [4.027, 10.207, 23.981], [3.966, 9.083, 19.988], [9.293, 8.018, 19.856], [9.264, 2.56, 21.979], [7.524, 7.767, 23.935], [7.53, 10.21, 23.984], [5.775, 3.808, 23.563], [5.601, 2.7, 19.879], [7.526, 1.149, 22.458], [2.318, 6.231, 18.824], [7.457, 1.658, 20.222], [4.025, 2.514, 23.93], [2.404, 7.721, 16.11], [4.03, 6.394, 22.458], [9.277, 0.03, 22.17], [5.858, 1.68, 18.029], [4.024, 4.957, 23.989], [7.591, 9.282, 20.249], [2.27, 2.554, 21.978], [0.53, 4.954, 23.993], [9.272, 7.808, 21.978], [5.779, 0.031, 22.166], [4.067, 1.374, 20.282], [2.065, 9.348, 15.007], [0.506, 1.341, 20.32], [2.209, 2.58, 19.794], [3.798, 3.772, 19.461], [4.223, 6.615, 20.341], [5.779, 9.059, 23.556], [5.772, 2.557, 21.975], [4.225, 5.538, 18.518], [7.525, 4.959, 23.993], [9.435, 2.696, 19.837], [7.527, 6.684, 20.25], [0.52, 2.512, 23.934], [9.274, 3.809, 23.568], [5.814, 8.12, 19.866], [5.778, 5.278, 22.174], [5.954, 9.59, 18.306], [7.527, 6.397, 22.463], [1.438, 4.021, 17.378], [2.325, 8.901, 17.882], [2.28, 9.056, 23.556], [0.53, 6.391, 22.461], [7.682, 0.055, 18.686], [5.788, 6.868, 18.248], [2.286, 7.803, 21.971], [7.519, 2.516, 23.936], [4.034, 7.765, 23.929], [9.278, 5.282, 22.181], [2.281, 7.922, 19.877], [4.026, 1.145, 22.456], [0.399, 5.462, 18.491], [0.605, 9.084, 19.974], [6.134, 4.378, 18.994], [8.958, 4.28, 18.728], [0.535, 7.762, 23.928], [0.668, 3.858, 19.892], [2.278, 5.276, 22.171], [9.278, 9.06, 23.561], [0.904, 6.451, 16.68], [0.065, 4.447, 14.886], [0.528, 10.203, 23.987], [7.535, 5.678, 18.259], [3.812, 9.766, 14.139], [2.251, 1.344, 18.251], [2.275, 0.028, 22.167], [0.526, 1.144, 22.46], [2.276, 3.808, 23.564], [7.21, 5.172, 16.321], [5.779, 7.806, 21.971], [9.26, 6.753, 18.255], [0.372, 6.599, 20.325], [8.62, 0.24, 13.88], [4.284, 8.142, 15.283], [1.798, 4.76, 15.676], [3.595, 5.714, 16.611], [6.693, 2.752, 15.347], [10.238, 2.082, 10.891], [4.379, 6.431, 13.889], [6.488, 4.708, 11.716], [2.807, 3.503, 14.702], [7.559, 0.185, 16.135], [9.247, 1.437, 18.319], [3.674, 2.631, 12.96], [6.34, 6.706, 12.573], [5.546, 4.619, 14.159], [0.501, 0.016, 18.373], [9.146, 9.332, 18.222], [6.109, 1.252, 16.215], [2.284, 6.334, 14.517], [3.933, 10.447, 18.319], [4.664, 8.564, 12.688]]}, "structure_after_r2SCAN": {"cell_angstrom": [10.5, 10.5, 29.0], "elements": "O O O O O O Si O O O O Si O Si O O O O O O Si Si O O O Si O O Si Si O O Si O O O Si Si O O O Si O Si O Si O O O O O Si Si Si O O Si Si O Si O Si O Si O O O Si O O O Si O O O Hf O O O Hf Hf Hf O O O Hf Hf O O O O O O O O O O O Hf O O Hf O Hf O Hf O O Hf Hf O O Hf O O Hf Hf Hf O O O O O Hf Hf Hf O O O O O O Hf O O O Hf Hf O O Hf Hf O O O O Dy O Nb O O O Dy Dy O O O Dy O O Dy O Nb O Dy O", "tags": "1000110101101101010001000110101111010011010010111001100011011011001000101211222212112122121222211111122121122121211221122221211112122112111222121111111111111111111111", "positions_angstrom": [[9.426, 2.063, 14.083], [0.661, 9.747, 7.982], [6.392, 0.08, 5.718], [7.056, 6.276, 7.607], [4.441, 0.45, 15.46], [6.625, 4.494, 9.532], [3.548, 4.322, 8.229], [2.308, 6.246, 11.47], [1.014, 5.761, 5.36], [2.375, 8.258, 9.513], [6.704, 8.255, 10.528], [2.032, 4.522, 5.658], [5.773, 2.594, 11.539], [7.046, 9.607, 9.715], [0.21, 8.219, 5.864], [8.432, 2.133, 9.24], [8.786, 9.761, 6.707], [3.507, 5.297, 9.481], [6.623, 9.384, 8.132], [3.448, 2.837, 8.877], [7.683, 5.137, 8.538], [6.432, 8.178, 12.169], [4.848, 4.446, 7.26], [6.923, 8.059, 5.782], [3.56, 4.6, 5.007], [10.281, 6.019, 9.314], [4.326, 4.721, 11.95], [0.083, 6.417, 7.771], [1.817, 9.74, 9.119], [8.781, 2.547, 7.732], [8.624, 10.17, 9.89], [2.169, 3.553, 11.263], [6.471, 1.188, 11.812], [5.923, 0.922, 13.364], [0.452, 0.403, 5.604], [10.182, 3.949, 12.152], [10.4, 6.648, 6.161], [6.131, 1.59, 6.285], [0.436, 4.549, 9.679], [8.229, 4.348, 13.586], [1.228, 3.154, 5.21], [0.531, 3.471, 10.893], [7.602, 1.926, 6.844], [0.953, 1.858, 6.171], [0.234, 7.17, 10.352], [5.069, 4.354, 5.653], [8.71, 5.883, 9.573], [6.144, 0.226, 10.54], [10.64, 10.413, 12.791], [2.431, 1.623, 6.78], [10.278, 2.245, 7.225], [9.696, 3.556, 13.672], [9.034, 1.187, 10.392], [3.51, 1.493, 7.972], [5.62, 2.829, 5.333], [5.017, 1.381, 7.438], [1.506, 10.184, 12.061], [7.077, 4.317, 14.762], [8.871, 6.285, 5.674], [3.081, 4.957, 10.995], [1.209, -0.134, 10.465], [7.275, 6.494, 6.016], [7.491, 9.152, 12.861], [1.714, 7.595, 10.86], [2.263, 4.556, 7.27], [8.531, 4.134, 7.6], [8.136, 1.348, 11.788], [10.399, 9.663, 6.537], [6.222, 5.468, 5.261], [3.064, 0.186, 8.782], [2.83, 0.511, 12.619], [7.186, 9.444, 6.597], [1.907, 8.596, 12.103], [4.126, 10.266, 23.469], [4.068, 9.157, 19.513], [9.39, 8.12, 19.359], [9.362, 2.62, 21.468], [7.622, 7.826, 23.424], [7.628, 10.269, 23.472], [5.873, 3.868, 23.052], [5.697, 2.693, 19.349], [7.624, 1.209, 21.947], [2.507, 6.518, 18.109], [7.555, 1.698, 19.712], [4.123, 2.574, 23.419], [2.419, 7.602, 15.951], [4.128, 6.454, 21.946], [9.375, 0.09, 21.658], [5.895, 1.631, 17.497], [4.122, 5.017, 23.477], [7.698, 9.341, 19.744], [2.368, 2.614, 21.466], [0.628, 5.013, 23.481], [9.37, 7.868, 21.466], [5.877, 0.091, 21.654], [4.146, 1.424, 19.751], [2.067, 9.162, 14.745], [0.607, 1.427, 19.792], [2.286, 2.713, 19.228], [3.943, 3.872, 19.166], [4.264, 6.673, 19.856], [5.877, 9.119, 23.044], [5.871, 2.617, 21.464], [4.376, 5.548, 18.116], [7.623, 5.018, 23.481], [9.512, 2.733, 19.336], [7.632, 6.724, 19.757], [0.618, 2.571, 23.422], [9.372, 3.868, 23.056], [5.902, 8.196, 19.373], [5.876, 5.338, 21.662], [6.04, 9.581, 17.849], [7.625, 6.457, 21.952], [1.757, 4.034, 17.206], [2.329, 9.066, 17.476], [2.378, 9.116, 23.044], [0.629, 6.451, 21.949], [7.749, 0.111, 18.153], [5.884, 6.892, 17.805], [2.384, 7.863, 21.46], [7.617, 2.575, 23.424], [4.132, 7.824, 23.417], [9.376, 5.341, 21.669], [2.38, 8.054, 19.388], [4.124, 1.205, 21.944], [0.474, 5.49, 18.098], [0.665, 9.174, 19.536], [6.256, 4.368, 18.438], [9.1, 4.337, 18.193], [0.633, 7.822, 23.416], [0.705, 3.941, 19.509], [2.376, 5.336, 21.659], [9.376, 9.12, 23.049], [0.919, 6.269, 16.229], [0.258, 4.226, 14.661], [0.626, 10.263, 23.475], [7.65, 5.747, 17.822], [3.829, 9.609, 14.05], [2.341, 1.432, 17.742], [2.373, 0.088, 21.655], [0.624, 1.203, 21.949], [2.374, 3.867, 23.052], [7.267, 5.463, 15.838], [5.877, 7.866, 21.46], [9.375, 6.821, 17.792], [0.558, 6.672, 19.8], [8.846, 0.046, 13.776], [4.32, 8.072, 15.277], [1.99, 4.626, 15.382], [3.86, 5.507, 16.174], [7.082, 2.843, 15.423], [10.476, 1.971, 10.587], [4.647, 6.276, 14.012], [6.647, 4.643, 11.648], [2.983, 3.305, 14.522], [7.577, 0.121, 15.788], [9.33, 1.5, 17.81], [3.894, 2.581, 12.784], [6.496, 6.607, 12.565], [5.717, 4.326, 13.921], [0.604, 0.107, 17.913], [9.244, 9.397, 17.716], [6.184, 1.244, 15.617], [2.486, 6.162, 14.25], [4.031, 10.542, 17.829], [4.883, 8.52, 12.663]]}, "notes_on_the_results": {"known_limit": "Where our DFT code holds a lanthanide's 4f shell in the core, it uses pslibrary's PAW files with an added f projector. That projector was set by agreement with VASP, so a repeat in VASP isn't wholly independent. "}, "run_times": ["melt and quench of 2 cells with the learned potential PET-MAD, 64 runs (166 atoms): 2,020 to 5,031 s each on 4 vCPUs (AMD EPYC, Intel Xeon).", "r²SCAN relaxation in our DFT code, 128 runs (166 atoms): 117 to 952 s each on 16 vCPUs (AMD EPYC, Intel Xeon).", "HSE06 single point in our DFT code, 4 runs (166 atoms): 514 to 1,185 s each on 16 vCPUs (AMD EPYC, Intel Xeon)."]}